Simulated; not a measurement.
{"formula": "C8H3BrS3", "space_group": "P2_1/c", "property": "electric field gradients and quadrupole couplings", "method": {"name": "r²SCAN+rVV10", "program": "dft", "known_error": "In our tests on 74 crystals, 83 quadrupole couplings of various elements lay typically 10% from the measured ones, and within 25% four times in five, though small ones can be far off."}, "notes": ["The gradients are for atoms at rest. Vzz is the tensor's principal value of largest size. A coupling is the size of eQVzz/h, for the isotope's tabulated quadrupole moment Q (Stone, IAEA, INDC(NDS)-0833, 2021). A site's number counts its element's sites in the structure's order.", "Our tests had no ²H. Where water or a CH₃, NH₃ or NH₄ group turns, a measured coupling is an average, and can be far smaller.", "The remaining notes are on the crystal's structure and ground state.", "In a crystal of molecules, the gap in r²SCAN+rVV10 was typically 35 to 45% narrower than by G₀W₀ in our tests."], "caution": "Some of these results are doubtful; see the notes after them.", "structure": {"cell": {"a": 15.653, "b": 3.887, "c": 15.744, "beta": 116.57}, "sites": [["C", "4e", 0.0667, 0.1501, 0.3829], ["C", "4e", 0.1256, 0.205, 0.9685], ["C", "4e", 0.2181, 0.1119, 0.9777], ["C", "4e", 0.2282, 0.194, 0.8979], ["C", "4e", 0.2282, 0.5435, 0.6251], ["C", "4e", 0.2757, 0.5379, 0.5689], ["C", "4e", 0.3679, 0.6839, 0.618], ["C", "4e", 0.39, 0.7133, 0.2082], ["H", "4e", -0.0051, 0.0532, 0.3572], ["H", "4e", 0.2891, 0.158, 0.8841], ["H", "4e", 0.4544, 0.5937, 0.26], ["S", "4e", 0.1118, 0.1124, 0.0708], ["S", "4e", 0.1257, 0.1262, 0.3138], ["S", "4e", 0.2964, 0.7112, 0.7355], ["Br", "4e", 0.4506, 0.7421, 0.5613]], "relaxed_in": "r²SCAN+rVV10", "starting_structure": "a measured one from the Crystallography Open Database"}, "values": {"sites": {"C1": {"Vzz_1e21_V_per_m2": -1.81, "asymmetry": 0.85}, "C2": {"Vzz_1e21_V_per_m2": -2.04, "asymmetry": 0.54}, "C3": {"Vzz_1e21_V_per_m2": 1.32, "asymmetry": 0.51}, "C4": {"Vzz_1e21_V_per_m2": -1.77, "asymmetry": 0.68}, "C5": {"Vzz_1e21_V_per_m2": 1.63, "asymmetry": 0.48}, "C6": {"Vzz_1e21_V_per_m2": 0.89, "asymmetry": 0.29}, "C7": {"Vzz_1e21_V_per_m2": 2.88, "asymmetry": 0.75}, "C8": {"Vzz_1e21_V_per_m2": -1.91, "asymmetry": 0.96}, "H1": {"Vzz_1e21_V_per_m2": 2.97, "asymmetry": 0.09, "isotope": "2H", "quadrupole_coupling_size_MHz": 0.205, "highest_NQR_line_MHz": 0.158}, "H2": {"Vzz_1e21_V_per_m2": 3.01, "asymmetry": 0.09, "isotope": "2H", "quadrupole_coupling_size_MHz": 0.208, "highest_NQR_line_MHz": 0.161}, "H3": {"Vzz_1e21_V_per_m2": 2.96, "asymmetry": 0.09, "isotope": "2H", "quadrupole_coupling_size_MHz": 0.205, "highest_NQR_line_MHz": 0.158}, "S1": {"Vzz_1e21_V_per_m2": -21.3, "asymmetry": 0.93, "isotope": "33S", "quadrupole_coupling_size_MHz": 35.7, "highest_NQR_line_MHz": 20.3}, "S2": {"Vzz_1e21_V_per_m2": 16.5, "asymmetry": 0.44, "isotope": "33S", "quadrupole_coupling_size_MHz": 27.7, "highest_NQR_line_MHz": 14.3}, "S3": {"Vzz_1e21_V_per_m2": 18.0, "asymmetry": 0.71, "isotope": "33S", "quadrupole_coupling_size_MHz": 30.3, "highest_NQR_line_MHz": 16.4}, "Br": {"Vzz_1e21_V_per_m2": 76.6, "asymmetry": 0.07, "Vzz_axis": "towards a neighbouring C", "isotope": "79Br", "quadrupole_coupling_size_MHz": 571, "highest_NQR_line_MHz": 286}}}, "ground_state": {"method": "r²SCAN+rVV10", "program": "dft", "energy_above_hull_meV_per_atom": 263, "magnetic_order": "none"}, "notes_on_the_results": {"notes": ["Among the atoms of Br, Vzz lies along 2 different directions.", "By Löwdin's projections, Br's p orbital along the axis of Vzz holds 1.19 electrons, and the two across it 1.94 each on average. These counts move charge from anions to cations, so they compare only between sites with like neighbours, and to about 0.03 electron. In our tests such counts followed large changes of a gradient, but not always those of about 10%.", "Where the asymmetry is near 1, Vzz's sign and axis say little.", "The remaining notes are on the crystal's structure and ground state.", "Its volume ends 5% smaller than in the measured structure from which it began. The calculation leaves out thermal and zero-point expansion."]}, "run_times": {"this_property": ["r²SCAN+rVV10 single point with electric field gradients (60 atoms, 56 k-points): 23 s on 16 vCPUs (AMD EPYC).", "r²SCAN+rVV10 single point (60 atoms, 56 k-points): 63 s on 16 vCPUs (Intel Xeon).", "Together these used 23 vCPU-minutes."]}}